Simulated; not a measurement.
{"material": "amorphous SiO₂/largely crystalline HfO₂ with an oxide layer of Tm, at 10.9×10¹⁴ cations/cm²", "family": "thinner and thicker dipole layers between amorphous silica and largely crystalline hafnia", "design": {"dopant": "Tm", "codopant": null, "share": 50, "cations": 12}, "added_cations_1e14_per_cm2": {"Tm": 10.88}, "method": "Learned potentials made this structure. NEP89 quenched the two films, and PET-MAD relaxed them, and then, with every mass set to 25 u, melted the middle of the stack at 5000 K, held it at 3200 K for 4.5 ps, cooled it to 1400 K in 9 ps and then to 100 K, and relaxed it. r²SCAN in our DFT code at 500 eV (PAW, Γ point, dipole correction) then relaxed it for up to 12 steps, towards 0.12 eV/Å. Atoms tagged 0 stayed where the potentials put them, and those tagged 2 moved as one body. The undoped stacks' and crystalline oxides' values were calculated beforehand in our DFT code, with the same PAW files. A threshold shift is the vacuum step of a blank, which is the same stack with a layer of HfO₂, less this stack's. The learned potential is poor for open 4f shells, so it melted Lu in place of Tm, and only the DFT relaxation tells the two apart. There Tm is trivalent, with its 4f electrons held in the core, so their levels are left out of the gap. The blank's layer has as many cations as this one. What HSE06 adds to the blank is taken from a blank with eight. No cell was tested for whether bonds still join the silica to the hafnia.", "check_against_measurements": "At this dose the method failed its check. With La, Al and Y, mean shifts from the blank were 0.37 V off, where predicting no shift gives 0.29, though the three came out in the measured order. From the stack with no layer, which wasn't the check's zero, they were 0.20 V off. The measured values were interpolated or scaled from other doses, and the other elements and quantities are unchecked at this one. No measured shift was compared for Tm.", "limits": "There is no silicon channel, gate metal or fixed charge, and the layer was put at the interface by hand. The potentials have no explicit long-range electrostatics. PET-MAD's energies favour large dipoles more than r²SCAN's do, so it probably exaggerates differences between layers. The slab's free faces can set its gap. The melt's height is fixed by an assumed volume for each oxide, which the added thickness mostly repeats.", "note": "This is one small glass. Its step scatters from glass to glass by 0.6 to 1.2 V, depending on the layer, so only the mean of many is a prediction. A state's shares are as our DFT code divides it among the atoms, and another division would give other shares.", "caution": "Some of these results are doubtful; see the notes after them.", "zero_of_the_shifts": "The blank only adds HfO₂ to HfO₂, which should shift nothing, yet its vacuum step lies 0.41 ± 0.05 V from that of the stack with no layer, for an unknown cause. So the zero of these shifts is unsure by about that much, and those from the blank were mostly more negative than the measured ones. This layer's mean shift is negative from the blank and positive from the stack with no layer, so the calculation doesn't show which way it moves a threshold.", "threshold_shift_of_all_cells_V": {"mean": -0.392, "standard_error": 0.08, "cells": 128, "mean_from_the_stack_with_no_layer": 0.018}, "r2SCAN": {"vacuum_step_hafnia_less_silica_eV": -0.675, "slab_gap_eV": 4.267, "highest_filled_state_shares": {"Si": 0.01, "O": 0.94, "Hf": 0.0, "Tm": 0.04}, "lowest_empty_state_shares": {"Si": 0.06, "O": 0.57, "Hf": 0.11, "Tm": 0.26}, "threshold_shift_V": -0.69, "largest_force_left_eV_per_angstrom": 0.055, "dopants": {"Tm": {"effective_coordination_number": 5.34, "oxygen_bond_angstrom": 2.21, "share_of_its_oxygens_on_Si": 0.49, "share_of_its_oxygens_on_Hf": 0.46}}, "Si_O_Si_bridges": 39, "oxygens_on_one_Si": 18, "O_O_bonds": 0}, "structure_from_the_learned_potentials": {"cell_angstrom": [10.5, 10.5, 30.0], "elements": "Si O O O O Si Si O O O Si O Si O O Si Si O Si Si O O O O O O O Si O O Si O O O O O O O Si O Si Si O O Si O Si O O O O Si O O O O Si O O O Si O O Si O O Si O O Si Si Si O O O O Hf O O Hf Hf O O O O O Hf O O O O O Hf O O O Hf O O O O O O Hf O O Hf Hf Hf O O O O O Hf O O Hf Hf Hf O O Hf O O Hf O O O O Hf Hf O O Hf O Hf O Hf Hf O Hf Hf O Tm Tm O O O O O Tm O Tm O O Tm O O O O O Tm Tm Tm Tm O Tm Tm O Tm O O O", "tags": "111110100100100011010101010011010011110010011010100100100001111001011011112111211211121112121122212211112122121221111112222221212122112222122222111111111111111111111111111111", "positions_angstrom": [[8.961, 6.641, 14.233], [6.359, 7.614, 11.787], [1.57, 7.442, 11.658], [10.341, 9.4, 11.751], [6.423, 4.919, 11.452], [1.683, 9.349, 5.746], [9.045, 7.127, 9.346], [3.358, 4.165, 8.341], [4.925, 0.256, 5.503], [8.905, 8.726, 9.652], [9.61, 0.079, 5.93], [5.833, 0.377, 7.97], [3.984, 6.882, 14.492], [0.012, 7.313, 8.622], [5.95, 8.423, 5.174], [5.747, 9.278, 8.24], [8.509, 2.138, 9.85], [3.731, 0.994, 13.93], [7.364, 8.308, 6.018], [5.511, 8.926, 11.394], [2.105, 6.207, 7.589], [10.117, 7.35, 13.401], [8.967, 1.576, 5.752], [1.918, 1.892, 12.425], [4.511, 8.769, 7.294], [5.725, 9.08, 9.796], [7.072, 8.589, 7.601], [4.584, 9.181, 5.7], [9.739, 3.034, 10.307], [2.67, 6.413, 15.376], [1.116, 0.447, 8.051], [3.878, 8.685, 11.46], [8.209, 4.13, 6.442], [3.106, 8.949, 5.022], [7.781, 6.045, 13.255], [5.214, 5.909, 15.126], [8.853, 0.622, 10.331], [5.683, 10.319, 12.188], [8.014, 2.541, 6.674], [8.266, 6.064, 8.342], [9.868, 9.883, 10.288], [0.682, 6.831, 7.217], [0.907, 7.991, 6.139], [3.758, 6.538, 12.873], [8.848, 8.202, 16.671], [1.533, 2.036, 8.036], [2.336, 2.027, 14.028], [8.243, 2.182, 8.246], [1.544, 4.854, 9.888], [2.145, 10.183, 7.058], [6.48, 2.259, 6.266], [0.679, 8.36, 12.696], [10.131, 0.107, 7.487], [10.202, 5.732, 6.561], [9.281, 5.278, 15.009], [7.892, 6.78, 5.849], [8.597, 5.654, 6.793], [3.987, 2.076, 7.076], [8.492, 9.428, 5.61], [8.569, 6.476, 10.772], [6.451, 3.316, 11.816], [3.484, 6.48, 10.013], [7.121, 2.563, 10.559], [5.31, 1.259, 6.707], [0.48, 10.253, 5.052], [3.196, 1.996, 9.804], [3.064, 2.584, 8.274], [0.833, 10.424, 9.59], [1.577, 9.1, 13.772], [2.675, 5.5, 8.909], [3.154, 7.19, 11.486], [7.274, 6.27, 11.737], [0.169, 0.251, 21.151], [7.282, 2.824, 21.055], [2.0, 9.369, 23.164], [7.203, 2.996, 13.244], [7.141, 9.416, 19.417], [3.836, 2.794, 20.914], [8.999, 9.369, 23.162], [3.742, 9.562, 19.55], [2.043, 6.935, 20.917], [3.75, 9.043, 24.976], [3.823, 0.242, 21.308], [8.011, 0.732, 18.955], [9.459, 9.639, 16.44], [1.996, 1.396, 22.962], [0.271, 4.282, 19.72], [0.165, 2.753, 21.087], [3.708, 8.119, 21.022], [5.499, 4.117, 23.162], [2.208, 0.432, 19.415], [9.0, 4.121, 23.166], [5.427, 6.902, 20.891], [9.096, 8.78, 19.535], [3.749, 1.35, 24.917], [0.248, 6.602, 24.927], [3.751, 10.482, 23.446], [9.042, 5.71, 19.364], [7.25, 6.601, 24.922], [2.001, 4.12, 23.161], [0.244, 5.54, 21.349], [5.435, 2.981, 15.457], [7.229, 0.222, 21.278], [5.549, 1.662, 20.837], [0.252, 3.791, 24.976], [7.172, 8.01, 20.926], [5.499, 7.896, 24.552], [0.248, 10.484, 23.447], [7.271, 4.358, 19.613], [7.248, 3.791, 24.978], [5.311, 8.235, 19.068], [0.249, 9.044, 24.976], [8.997, 1.397, 22.966], [3.774, 5.525, 21.272], [3.765, 4.256, 19.252], [3.516, 0.196, 17.134], [1.926, 3.082, 19.36], [8.897, 1.635, 20.679], [9.064, 7.076, 20.862], [8.999, 7.897, 24.553], [9.001, 6.648, 22.968], [3.751, 6.6, 24.924], [5.499, 2.645, 24.552], [5.497, 1.396, 22.966], [0.249, 1.35, 24.919], [2.037, 1.758, 20.926], [7.248, 9.042, 24.977], [5.577, 5.602, 19.376], [5.497, 6.644, 22.969], [1.961, 5.639, 19.423], [9.0, 2.645, 24.552], [1.998, 7.898, 24.556], [9.012, 3.236, 19.153], [7.248, 5.513, 21.312], [0.25, 5.236, 23.453], [5.5, 9.367, 23.16], [3.75, 5.234, 23.451], [7.25, 1.35, 24.923], [0.409, 9.651, 19.454], [7.25, 5.233, 23.45], [1.998, 6.648, 22.971], [2.0, 2.646, 24.548], [7.251, 10.484, 23.449], [3.749, 3.792, 24.976], [1.219, 3.011, 10.649], [5.951, 1.348, 14.101], [8.195, 7.622, 15.266], [0.718, 4.52, 17.585], [7.462, 8.228, 17.623], [4.367, 8.397, 14.855], [1.598, 1.286, 15.288], [9.245, 4.873, 17.076], [8.503, 3.02, 16.178], [5.752, 6.71, 17.382], [6.674, 0.69, 15.992], [2.564, 3.548, 14.359], [3.784, 4.349, 15.814], [3.788, 5.645, 17.637], [10.027, 7.119, 17.108], [0.055, 0.757, 18.228], [7.089, 5.088, 17.337], [0.393, 8.059, 21.0], [2.911, 9.885, 15.157], [7.188, 4.236, 15.034], [3.825, 1.018, 11.615], [1.671, 6.463, 17.366], [5.663, 3.034, 19.114], [1.874, 1.656, 17.505], [8.7, 1.04, 16.943], [5.396, 0.318, 19.234], [5.264, 1.598, 17.34], [3.594, 3.02, 17.513], [5.015, 2.623, 12.107], [2.034, 8.362, 18.91]]}, "structure_after_r2SCAN": {"cell_angstrom": [10.5, 10.5, 30.0], "elements": "Si O O O O Si Si O O O Si O Si O O Si Si O Si Si O O O O O O O Si O O Si O O O O O O O Si O Si Si O O Si O Si O O O O Si O O O O Si O O O Si O O Si O O Si O O Si Si Si O O O O Hf O O Hf Hf O O O O O Hf O O O O O Hf O O O Hf O O O O O O Hf O O Hf Hf Hf O O O O O Hf O O Hf Hf Hf O O Hf O O Hf O O O O Hf Hf O O Hf O Hf O Hf Hf O Hf Hf O Tm Tm O O O O O Tm O Tm O O Tm O O O O O Tm Tm Tm Tm O Tm Tm O Tm O O O", "tags": "111110100100100011010101010011010011110010011010100100100001111001011011112111211211121112121122212211112122121221111112222221212122112222122222111111111111111111111111111111", "positions_angstrom": [[9.078, 6.54, 14.01], [6.359, 7.564, 11.765], [1.618, 7.54, 11.444], [10.352, 9.458, 11.754], [6.359, 4.895, 11.339], [1.683, 9.349, 5.746], [9.043, 7.138, 9.332], [3.358, 4.165, 8.341], [4.925, 0.256, 5.503], [8.917, 8.735, 9.659], [9.61, 0.079, 5.93], [5.833, 0.377, 7.97], [4.127, 6.864, 14.264], [0.012, 7.313, 8.622], [5.95, 8.423, 5.174], [5.747, 9.278, 8.24], [8.506, 2.145, 9.832], [3.784, 0.907, 13.826], [7.364, 8.308, 6.018], [5.574, 8.905, 11.373], [2.105, 6.207, 7.589], [10.196, 7.251, 13.138], [8.967, 1.576, 5.752], [1.93, 1.745, 12.333], [4.511, 8.769, 7.294], [5.785, 9.058, 9.784], [7.072, 8.589, 7.601], [4.584, 9.181, 5.7], [9.718, 3.06, 10.303], [2.812, 6.414, 15.132], [1.116, 0.447, 8.051], [3.924, 8.744, 11.382], [8.209, 4.13, 6.442], [3.106, 8.949, 5.022], [7.816, 5.933, 13.136], [5.342, 5.87, 14.85], [8.864, 0.641, 10.331], [5.781, 10.293, 12.142], [8.014, 2.541, 6.674], [8.266, 6.064, 8.342], [9.874, 9.9, 10.284], [0.682, 6.831, 7.217], [0.907, 7.991, 6.139], [3.814, 6.525, 12.667], [9.036, 8.153, 16.393], [1.533, 2.036, 8.036], [2.371, 1.895, 13.917], [8.243, 2.182, 8.246], [1.562, 4.877, 9.908], [2.145, 10.183, 7.058], [6.48, 2.259, 6.266], [0.734, 8.351, 12.567], [10.131, 0.107, 7.487], [10.202, 5.732, 6.561], [9.47, 5.182, 14.731], [7.892, 6.78, 5.849], [8.597, 5.654, 6.793], [3.987, 2.076, 7.076], [8.492, 9.428, 5.61], [8.554, 6.461, 10.731], [6.403, 3.284, 11.68], [3.542, 6.517, 9.902], [7.061, 2.548, 10.415], [5.31, 1.259, 6.707], [0.48, 10.253, 5.052], [3.205, 1.971, 9.779], [3.064, 2.584, 8.274], [0.844, 10.417, 9.582], [1.666, 9.003, 13.665], [2.675, 5.5, 8.909], [3.193, 7.245, 11.342], [7.249, 6.21, 11.657], [0.342, 0.273, 20.862], [7.502, 2.857, 20.728], [2.195, 9.414, 22.838], [7.258, 2.943, 13.03], [7.312, 9.444, 19.088], [4.044, 2.827, 20.625], [9.194, 9.414, 22.836], [3.918, 9.627, 19.173], [2.232, 6.971, 20.61], [3.946, 9.088, 24.65], [4.004, 0.282, 20.983], [8.121, 0.778, 18.591], [9.677, 9.573, 16.118], [2.191, 1.442, 22.636], [0.46, 4.305, 19.44], [0.337, 2.778, 20.772], [3.876, 8.159, 20.648], [5.694, 4.162, 22.836], [2.346, 0.459, 19.142], [9.195, 4.166, 22.839], [5.605, 6.962, 20.562], [9.27, 8.822, 19.234], [3.944, 1.395, 24.59], [0.444, 6.647, 24.601], [3.946, 10.527, 23.12], [9.241, 5.739, 19.05], [7.445, 6.646, 24.596], [2.196, 4.166, 22.834], [0.432, 5.585, 21.039], [5.556, 2.943, 15.227], [7.444, 0.262, 20.951], [5.756, 1.7, 20.538], [0.447, 3.836, 24.649], [7.343, 8.052, 20.602], [5.694, 7.942, 24.226], [0.444, 10.529, 23.12], [7.466, 4.392, 19.313], [7.443, 3.836, 24.651], [5.491, 8.278, 18.716], [0.444, 9.09, 24.649], [9.192, 1.442, 22.639], [3.97, 5.563, 20.945], [3.965, 4.292, 18.981], [3.704, 0.158, 16.983], [2.131, 3.13, 19.111], [9.094, 1.647, 20.313], [9.236, 7.108, 20.54], [9.194, 7.942, 24.227], [9.196, 6.693, 22.642], [3.946, 6.646, 24.598], [5.694, 2.69, 24.226], [5.692, 1.441, 22.64], [0.444, 1.396, 24.592], [2.238, 1.79, 20.636], [7.443, 9.087, 24.65], [5.79, 5.654, 19.064], [5.692, 6.689, 22.642], [2.139, 5.666, 19.133], [9.195, 2.691, 24.225], [2.194, 7.943, 24.23], [9.209, 3.273, 18.806], [7.458, 5.564, 20.992], [0.445, 5.281, 23.127], [5.696, 9.412, 22.834], [3.946, 5.28, 23.125], [7.445, 1.395, 24.597], [0.583, 9.662, 19.17], [7.445, 5.278, 23.124], [2.193, 6.693, 22.645], [2.195, 2.691, 24.222], [7.446, 10.529, 23.123], [3.944, 3.837, 24.65], [1.209, 3.007, 10.659], [6.069, 1.274, 13.909], [8.327, 7.547, 15.025], [0.95, 4.481, 17.286], [7.668, 8.225, 17.347], [4.532, 8.375, 14.626], [1.637, 1.139, 15.161], [9.449, 4.771, 16.798], [8.626, 2.963, 15.876], [5.946, 6.723, 17.066], [6.833, 0.619, 15.762], [2.566, 3.422, 14.249], [3.897, 4.309, 15.565], [3.975, 5.634, 17.354], [10.196, 7.059, 16.803], [0.167, 0.801, 18.003], [7.28, 5.09, 17.02], [0.588, 8.092, 20.669], [2.999, 9.767, 15.08], [7.291, 4.221, 14.804], [3.834, 0.892, 11.533], [1.841, 6.477, 17.111], [5.856, 3.079, 18.824], [2.018, 1.701, 17.299], [8.901, 0.99, 16.6], [5.581, 0.349, 18.963], [5.476, 1.615, 17.108], [3.773, 2.999, 17.268], [4.992, 2.565, 11.993], [2.186, 8.399, 18.506]]}, "notes_on_the_results": {"known_limit": "Where our DFT code holds a lanthanide's 4f shell in the core, it uses pslibrary's PAW files with an added f projector. That projector was set by agreement with VASP, so a repeat in VASP isn't wholly independent. "}, "run_times": ["melt and quench of 2 cells with the learned potential PET-MAD, 64 runs (174 atoms): 3,238 to 5,021 s each on 4 vCPUs (AMD EPYC).", "r²SCAN relaxation in our DFT code, 128 runs (174 atoms): 156 to 1,093 s each on 16 vCPUs (AMD EPYC, Intel Xeon).", "HSE06 single point in our DFT code, 4 runs (174 atoms): 609 to 1,750 s each on 16 vCPUs (AMD EPYC, Intel Xeon)."]}